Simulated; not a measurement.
{"formula": "Cs4SrH6", "space_group": "R-3c", "property": "band gap", "method": {"name": "HSE06, without phonons or spin–orbit coupling, but for the values that name the coupling", "program": "dft", "known_error": "In our tests on 150 semiconductors to which it gave 1 to 4 eV, HSE06 missed the measured gap by 0.3 eV on average, and was up to about 1 eV too narrow in ionic ones."}, "notes": ["HSE06's band edges were sought on its k-mesh, at points where the ground state's bands lie at or near their edges, and where its own levels pointed to a narrower gap. So a place that symmetry doesn't fix is usually taken from those bands, and is only rough.", "Coordinates of k are in the reciprocal axes of the conventional cell."], "structure": {"cell": {"a": 11.797, "c": 14.938}, "sites": [["Cs", "6a", 0, 0, 0.25], ["Cs", "18e", 0.3604, 0, 0.25], ["Sr", "6b", 0, 0, 0], ["H", "36f", 0.0198, 0.1783, 0.4029]], "relaxed_in": "r²SCAN+rVV10", "starting_structure": "a calculated one from the Alexandria database"}, "values": {"band_gap_eV": 3.99, "gap_type": "indirect", "valence_top_at": "Γ", "conduction_bottom_at": "near k = (0.22, 0.22, 0)", "least_direct_gap_eV": 4.03, "least_direct_gap_at": "Γ", "band_gap_with_spin_orbit_eV": 3.99}, "ground_state": {"method": "r²SCAN+rVV10", "program": "dft", "energy_above_hull_meV_per_atom": 34, "band_gap_eV": 3.31, "magnetic_order": "none"}, "notes_on_the_results": {"notes": ["At their nearest, the two edges' k-points lie 0.24 Å⁻¹ apart.", "Spin–orbit coupling doesn't change the gap in r²SCAN on this structure, and so is taken not to change HSE06's."]}, "run_times": {"this_property": ["HSE06 single point with band energies (22 atoms, 3×3×3 k-mesh, bands at 4 k-points): 23 s on 16 vCPUs (AMD EPYC).", "r²SCAN single point, 2 runs (22 atoms): 11 s (3×3×3 k-mesh) and 21 s (80 k-points) on 4 vCPUs (Intel Xeon).", "r²SCAN single point with band energies, 2 runs (22 atoms, 3×3×3 k-mesh): 5 s (bands at 24 k-points) and 11 s (bands at 28 k-points) on 16 vCPUs.", "r²SCAN single point with band energies (22 atoms, 3×3×3 k-mesh, bands at 11 k-points): 16 s on 4 vCPUs (Intel Xeon).", "r²SCAN+SOC single point with band energies (22 atoms, 3×3×3 k-mesh, with a search for the band edges over many further k-points): 8 s on 16 vCPUs (AMD EPYC).", "Together these used 16 vCPU-minutes.", "Of these, the runs added for a study of the band edges with spin–orbit coupling (methods run: r²SCAN, r²SCAN+SOC) used 9.6 vCPU-minutes.", "A calculation may also rest on runs that weren't added for it."]}}